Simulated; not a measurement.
{"formula": "ZnVCl4", "space_group": "P2/m", "property": "relaxed structure and formation energy", "method": {"name": "r²SCAN+U+rVV10 (U = 1 eV on V)", "program": "dft", "known_error": "On oxides and halides with a U in our tests, it missed measured formation enthalpies by 0.03 eV per atom and volumes by 2% on average. Its competing phases and elements may have used any of our builds. Put on one zero, their energies agreed within 0.13 meV per atom in nine of ten, but about one magnetic run in fifty ended in another state."}, "notes": ["A learned potential took the relaxation's first steps, and DFT finished it. No distortion of lower symmetry was looked for, except any that an order of spins or orbitals brings, so the crystal may be unstable against one.", "The hull is built from a list of measured and predicted phases of these elements, in the same method. Most of those were relaxed by a learned potential and then loosely by DFT, which in a few left the potential's cell as it was.", "The energies of the metals with a U, and of O₂, F₂ and Cl₂, each have a shift that is fitted to measured formation enthalpies.", "A label such as Cl1 counts that element's sites, in the structure's order.", "The formation energy is relative to hcp Zn, V's fitted energy and Cl₂'s fitted energy.", "Our list of phases has no other structure of this formula, so none was compared.", "Its gap is called direct or indirect in the zone of the magnetic cell, which is twice as large as the crystal's primitive cell and folds its bands.", "In our tests on five chlorides and bromides, the gap in r²SCAN with a U was up to 1.5 eV too narrow.", "r²SCAN+U+rVV10 can choose the wrong magnetic order, or give one to a crystal that really has none."], "values": {"formation_energy_eV_per_atom": -1.48, "energy_above_hull_meV_per_atom": 6, "band_gap_eV": 3.03, "gap_is_direct": false, "least_direct_gap_eV": 3.09, "density_g_per_cm3": 3.36, "volume_Å3_per_atom": 21.26, "magnetic_order": "antiferromagnetic", "kind_of_order_is_decided_in_this_method": true, "net_moment_μB_per_formula_unit": 0.0, "dimensions_of_bonding": 2, "is_polar": false, "nearest_neighbours_Å": {"Zn–Cl": 2.46, "V–Cl": 2.48}, "neighbours": {"Zn": "6 Cl at 2.46 Å [ZnCl₆ octahedron]", "V": "6 Cl (2 at 2.48 and 4 at 2.49 Å) [VCl₆ octahedron, angles 87 to 93°]", "Cl1": "1 Zn at 2.46 Å and 2 V at 2.49 Å", "Cl2": "2 Zn at 2.46 Å and 1 V at 2.48 Å"}, "shortest_distances_of_other_pairs_Å": {"Zn–Zn": 3.55, "V–V": 3.55, "Zn–V": 3.58}, "lowest_mixture_of_other_formulas": [{"formula": "VCl2", "space_group": "P-3m1", "share_of_atoms": 0.5, "formation_energy_eV_per_atom": -1.623, "structure_is_from": "the Materials Project"}, {"formula": "ZnCl2", "space_group": "P4_2/nmc", "share_of_atoms": 0.5, "formation_energy_eV_per_atom": -1.349, "structure_is_from": "the Materials Project"}], "energy_above_that_mixture_meV_per_atom": 6}, "structure": {"cell": {"a": 6.224, "b": 3.547, "c": 5.78, "beta": 90.48}, "sites": [["Zn", "1a", 0, 0, 0], ["V", "1e", 0.5, 0.5, 0], ["Cl", "2m", 0.3297, 0, 0.2382], ["Cl", "2n", 0.1638, 0.5, 0.7651]], "relaxed_in": "r²SCAN+U+rVV10 (U = 1 eV on V)", "before_relaxation": {"source": "a calculated one from the Alexandria database", "space_group": "P2/m", "cell": {"a": 6.293, "b": 3.623, "c": 6.397, "beta": 90.71}, "sites": [["Zn", "1a", 0, 0, 0], ["V", "1e", 0.5, 0.5, 0], ["Cl", "2m", 0.3372, 0, 0.2098], ["Cl", "2n", 0.1673, 0.5, 0.7886]]}}, "notes_on_the_results": {"notes": ["Through its 6 Cl, Zn shares edges with 2 Zn and 4 V. Through its 6 Cl, V shares edges with 4 Zn and 2 V.", "The strongest bonds, judged by their lengths, form layers, and the shortest contact between those is Cl–Cl at 3.67 Å.", "Occupations of the d shells' natural orbitals, out of 1 for each spin, with U = 1 eV on V: V, majority 0.99, 0.98 × 2, 0.16 × 2 and minority 0.13 × 2, 0.04, 0.03 × 2."]}, "run_times": {"relaxation_and_ground_state": ["The learned potential PET-OMat, first guess at the structure, which DFT may not use (6 atoms): 12 s on 4 vCPUs (AMD EPYC).", "r²SCAN+U+rVV10 single point, 18 runs: from 7 s (6 atoms, 48 k-points, light settings) to 22 s (24 atoms, 12 k-points, spin-polarised, light settings) on 4 vCPUs (Intel Xeon), summing to 3.6 min.", "r²SCAN+U+rVV10 single point, 5 runs (spin-polarised, light settings): from 4 s (12 atoms, 64 k-points) to 11 s (24 atoms, 16 k-points) on 16 vCPUs, summing to 37 s.", "r²SCAN+U+rVV10 relaxation, 5 runs (spin-polarised): from 7 s (6 atoms, 72 k-points, 2 steps) to 18 s (12 atoms, 32 k-points, 7 steps) on 16 vCPUs, summing to 56 s.", "r²SCAN+U+rVV10 single point with band energies, 2 runs (12 atoms, 144 k-points, spin-polarised): 22 s (bands at 41 k-points) and 32 s (bands at 84 k-points) on 16 vCPUs (Intel Xeon).", "Together these used 54 vCPU-minutes."]}}